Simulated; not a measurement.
{"formula": "CsZnInCl4", "space_group": "P2_1/m", "property": "effective masses", "method": {"name": "r²SCAN+rVV10 without spin–orbit coupling or phonons, as the bare bands' conductivity masses, averaged over each edge's carriers at 300 K", "program": "The DFT code and BoltzTraP2 26.3.1", "known_error": "In our tests against HSE06 with spin–orbit coupling, r²SCAN's mean masses were 8% off for the electrons of 12 semiconductors and 13% off for the holes of nine, which were mostly too light."}, "notes": ["A carrier's mass is the harmonic mean over directions.", "The distance to the next band is the least at one k-point, among the states within 0.1 eV of the edge.", "Spin–orbit coupling on its heavy atoms can change the masses markedly.", "Spin–orbit coupling splits a degenerate valence top, and can make the holes' density-of-states mass lighter.", "Coordinates of k are in the reciprocal axes of the conventional cell.", "The remaining notes are on the crystal's structure and ground state.", "The gap of a halide in r²SCAN+rVV10 is typically 25 to 35% too narrow, by our tests."], "values": {"electron_mass_mₑ": 0.88, "electron_masses_by_direction_mₑ": {"along a": 0.54, "along b": 0.7, "normal to the ab plane": 6.7}, "electron_density_of_states_mass_mₑ": 1.9, "effective_density_of_conduction_states_at_300_K_per_cm3": 6.4e+19, "conduction_bottom_at": "near k = (0.5, 0.23, −0.5)", "distance_to_the_next_conduction_band_eV": 0.48, "hole_mass_mₑ": 1.6, "hole_masses_by_direction_mₑ": {"along a": 0.6, "normal to the ab plane": 7.0, "along b": 11}, "hole_density_of_states_mass_mₑ": 5.2, "effective_density_of_valence_states_at_300_K_per_cm3": 2.9e+20, "valence_top_at": "zone-boundary point k = (0.5, 0.5, −0.5)", "distance_to_the_next_valence_band_eV": 0.0}, "structure": {"cell": {"a": 6.362, "b": 7.069, "c": 9.44, "beta": 102.86}, "sites": [["Cs", "2e", 0.2304, 0.25, 0.099], ["Zn", "2e", 0.4002, 0.25, 0.7143], ["In", "2e", 0.8367, 0.25, 0.4967], ["Cl", "2e", 0.3634, 0.25, 0.4676], ["Cl", "2e", 0.75, 0.25, 0.8277], ["Cl", "4f", 0.2434, 0.5124, 0.7795]], "relaxed_in": "r²SCAN+rVV10", "starting_structure": "a calculated one from the Alexandria database"}, "ground_state": {"method": "r²SCAN+rVV10", "program": "dft", "energy_above_hull_meV_per_atom": 3, "magnetic_order": "none"}, "notes_on_the_results": {"notes": ["Two bands meet at the valence top, to within 5 meV."]}, "run_times": {"this_property": ["r²SCAN+rVV10 single point with band energies, 6 runs (14 atoms, 24 k-points): from 7 s (bands at 45 k-points) to 29 s (bands at 320 k-points) on 16 vCPUs (Intel Xeon), summing to 2.0 min.", "r²SCAN+rVV10 single point with band energies (14 atoms, 24 k-points, bands at 1 k-point): 9 s on 4 vCPUs (Intel Xeon).", "BoltzTraP2, band interpolation and Boltzmann transport (14 atoms, 4 bands, 682 irreducible k-points): 22 s on 4 vCPUs (Intel Xeon).", "Together these used 35 vCPU-minutes."]}}